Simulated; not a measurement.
{"formula": "GaPO4", "space_group": "Cc", "property": "elastic stiffness", "method": {"name": "r²SCAN, from the stresses under strains of about 1% with the atoms relaxed, at 0 K", "program": "dft", "known_error": "In our tests of r²SCAN on semiconductors and insulators without moments, the bulk modulus was typically 6% from the measured one (167 crystals), and the shear modulus 4%, mostly too high (57)."}, "notes": ["The constants are the independent ones, in Voigt's notation, with x along a and y in the plane of a and b.", "The first three moduli are a polycrystal's, as Hill's means of Reuss's and Voigt's bounds, and they give the sound speeds and the Debye temperature. The hydrostatic bulk modulus is a single crystal's, in the limit of zero pressure. The minimum conductivity is Cahill's estimate of what vibrations alone would carry in the same solid fully disordered, at high temperature, and isn't the crystal's.", "An elastically stable crystal can still have unstable vibrations.", "The remaining notes are on the crystal's structure and ground state.", "The gap in r²SCAN is typically 20 to 30% too narrow, by our tests."], "caution": "Some of these results are doubtful; see the notes after them.", "values": {"bulk_modulus_GPa": 40.2, "shear_modulus_GPa": 18.5, "young_modulus_GPa": 48.1, "poisson_ratio": 0.3, "elastically_stable": true, "elastic_constants_GPa": {"C11": 109, "C12": 16.1, "C13": 50.8, "C22": 36.9, "C23": 23.6, "C33": 106, "C44": 3.3, "C55": 56.4, "C66": 19.8, "C15": -1.8, "C25": -5.8, "C35": -0.8, "C46": 1.5}, "density_g_per_cm3": 3.41, "hydrostatic_bulk_modulus_GPa": 32.4, "bulk_modulus_bounds_GPa": [32.4, 48.1], "shear_modulus_bounds_GPa": [10.4, 26.6], "universal_anisotropy_index": 8.3, "bulk_over_shear_modulus": 2.17, "young_moduli_along_x_y_z_GPa": [83.5, 30.8, 74.7], "linear_compressibilities_along_x_y_z_per_TPa": [4.84, 24.3, 1.72], "longitudinal_sound_speed_km_per_s": 4.36, "transverse_sound_speed_km_per_s": 2.33, "mean_sound_speed_km_per_s": 2.6, "debye_temperature_K": 327, "minimum_lattice_thermal_conductivity_W_per_m_K": 0.89}, "measured": ["Measured on GaPO4 (trigonal, P3121): density 3.567 g/cm³.", "Measured on GaPO4 (trigonal (quartz form), P3121): density 3.54 g/cm³ (X-ray density).", "Measured on GaPO4 (α-quartz homeotype, P3121): density 3.57 g/cm³ (single crystal, 298 K)."], "structure": {"cell": {"a": 4.814, "b": 8.965, "c": 7.799, "beta": 107.48}, "sites": [["Ga", "4a", 0, 0.1561, 0], ["P", "4a", 0.1256, 0.4077, 0.7485], ["O", "4a", 0.1059, 0.3306, 0.9193], ["O", "4a", 0.2853, 0.3049, 0.6514], ["O", "4a", 0.2938, 0.4459, 0.3008], ["O", "4a", 0.323, 0.0527, 0.1234]], "relaxed_in": "r²SCAN", "starting_structure": "a calculated one from the Alexandria database"}, "ground_state": {"method": "r²SCAN", "program": "dft", "energy_above_hull_meV_per_atom": 18, "magnetic_order": "none"}, "notes_on_the_results": {"notes": ["The crystal is so anisotropic that its polycrystal's moduli are only a rough guide.", "The remaining notes are on the crystal's structure and ground state.", "The crystal lies 18 meV per atom above another structure of this formula, a measured one (COD 1518035) in space group P3_121."]}, "run_times": {"this_property": ["r²SCAN relaxation in a fixed cell for the elastic constants, 9 runs (12 atoms, 120 k-points): from 11 s (5 steps) to 41 s (6 steps) on 16 vCPUs, summing to 2.9 min."]}}